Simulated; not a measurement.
{"formula": "BaAl2O4", "space_group": "P6_322", "property": "dielectric response", "method": {"name": "r²SCAN perturbation theory, at 0 K", "program": "dft", "known_error": "In our tests against measurements, in r²SCAN, electronic permittivities of main-group and closed-shell compounds were typically 4% too high (65 crystals), and static ones under 20 were 4% off (85, mostly measured at room temperature)."}, "notes": ["The indices and the reflectance, at normal incidence, hold well below the gap and above the vibrations, and the polarisability is by Clausius and Mossotti's relation. A single permittivity is a mean over directions, and the single index and the reflectance follow from the mean electronic permittivity. The principal indices are listed lowest first, and the birefringence is their spread.", "Tensors have x along a and y in the plane of a and b, and a Born tensor is that of the atom at its site's listed position, with a row for each direction of the field. An element's sites are numbered in the structure's order.", "The listed frequencies are harmonic, at Γ and transverse, with each degenerate set given once. Stability away from Γ wasn't calculated.", "The static permittivity is for a cell that keeps its shape, so it leaves out any part from a piezoelectric strain.", "The remaining notes are on the crystal's structure and ground state.", "The gap in r²SCAN is typically 20 to 30% too narrow, by our tests."], "structure": {"cell": {"a": 5.203, "c": 8.894}, "sites": [["Ba", "2b", 0, 0, 0.25], ["Al", "4f", "1/3", "2/3", 0.0541], ["O", "2c", "1/3", "2/3", 0.25], ["O", "6g", 0.6463, 0, 0]], "relaxed_in": "r²SCAN", "starting_structure": "a calculated one from the Materials Project"}, "values": {"static_permittivity": 12.6, "electronic_permittivity": 2.86, "ionic_permittivity": 9.74, "refractive_index": 1.69, "principal_refractive_indices": [1.687, 1.687, 1.697], "birefringence": 0.01, "reflectance_below_the_gap": 0.066, "electronic_polarisability_Å3_per_formula_unit": 9.52, "static_permittivity_tensor": [[12.9, 0, 0], [0, 12.9, 0], [0, 0, 11.9]], "electronic_permittivity_tensor": [[2.84, 0, 0], [0, 2.84, 0], [0, 0, 2.88]], "born_charges_e": [{"site": "Ba", "mean": 2.64, "tensor": [[2.47, 0, 0], [0, 2.47, 0], [0, 0, 2.98]]}, {"site": "Al", "mean": 2.48, "tensor": [[2.54, -0.02, 0], [0.02, 2.54, 0], [0, 0, 2.36]]}, {"site": "O1", "mean": -1.94, "tensor": [[-1.63, 0, 0], [0, -1.63, 0], [0, 0, -2.56]]}, {"site": "O2", "mean": -1.89, "tensor": [[-1.77, 0, 0], [0, -2.18, 0.31], [0, 0.37, -1.71]]}], "infrared_active_frequencies_cm-1": [63, 107, 130, 354, 402, 416, 639, 807, 842, 922], "permittivity_that_each_adds": [3.93, 2.42, 1.73, 0.11, 0.41, 0.37, 0.27, 0.1, 0.31, 0.08], "other_optical_frequencies_cm-1": [77, 80, 132, 221, 278, 302, 320, 413, 430, 451, 565, 577, 643, 842, 860, 970], "highest_polar_longitudinal_frequency_cm-1": 980}, "measured": ["Measured on BaAl2O4 (P63): refractive index 1.683 (at 589 nm)."], "ground_state": {"method": "r²SCAN", "program": "dft", "energy_above_hull_meV_per_atom": 0, "magnetic_order": "none"}, "notes_on_the_results": {"notes": ["Of the 9.74 that the ions add to the mean permittivity, 3.93 comes from the vibration at 63 cm⁻¹ (kinetic energy 91% O), 2.42 from that at 107 cm⁻¹ (46% Ba, 33% O and 21% Al) and 1.73 from that at 130 cm⁻¹ (42% O, 39% Ba and 19% Al). The polar vibrations' mean frequency, weighted by what each adds and taken over inverse squares, is 86 cm⁻¹.", "The lowest optical vibration's kinetic energy is 91% O, and the highest one's 80% O and 20% Al."]}, "run_times": {"this_property": ["r²SCAN DFPT Γ-point phonons, permittivity and Born charges with their ground state (14 atoms, 75 k-points): 64 s on 16 vCPUs (AMD EPYC)."]}}